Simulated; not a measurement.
{"formula": "ScPd2", "space_group": "C2/m", "property": "electric field gradients and quadrupole couplings", "method": {"name": "r²SCAN", "program": "our DFT code", "known_error": "In our tests on 74 crystals, 83 quadrupole couplings of various elements lay typically 10% from the measured ones, and within 25% four times in five, though small ones can be far off."}, "notes": ["The gradients are for atoms at rest. Vzz is the tensor's principal value of largest size. A coupling is the size of eQVzz/h, for the isotope's tabulated quadrupole moment Q (Stone, IAEA, INDC(NDS)-0833, 2021). A site's number counts its element's sites in the structure's order."], "caution": "Some of these results are doubtful; see the notes after them.", "values": {"sites": {"Sc": {"Vzz_1e21_V_per_m2": 1.57, "asymmetry": 0.6, "Vzz_axis": "at 49° to its shortest bond (to Pd)", "isotope": "45Sc", "quadrupole_coupling_size_MHz": 8.33, "highest_NQR_line_MHz": 1.72}, "Pd1": {"Vzz_1e21_V_per_m2": -9.52, "asymmetry": 0.54, "isotope": "105Pd", "quadrupole_coupling_size_MHz": 152, "highest_NQR_line_MHz": 43.4}, "Pd2": {"Vzz_1e21_V_per_m2": -12.3, "asymmetry": 0.77, "isotope": "105Pd", "quadrupole_coupling_size_MHz": 196, "highest_NQR_line_MHz": 53.9}, "Pd3": {"Vzz_1e21_V_per_m2": 9.18, "asymmetry": 0.0, "isotope": "105Pd", "quadrupole_coupling_size_MHz": 147, "highest_NQR_line_MHz": 44.0}}}, "structure": {"cell": {"a": 8.861, "b": 4.093, "c": 5.581, "beta": 103.58}, "sites": [["Sc", "4i", 0.3568, 0, 0.2028], ["Pd", "2a", 0, 0, 0], ["Pd", "2c", 0, 0, 0.5], ["Pd", "4i", 0.3242, 0, 0.6864]], "relaxed_in": "r²SCAN", "starting_structure": "a calculated one from the Alexandria database"}, "ground_state": {"method": "r²SCAN", "program": "our DFT code", "energy_above_hull_meV_per_atom": 9, "magnetic_order": "none"}, "notes_on_the_results": {"notes": ["The gradient at Pd1, Pd2 and Pd3 is what is left of large parts that cancel. In our repeats of gradients over 0.3 × 10²¹ V/m² that passed our other checks, our DFT code's and VASP's sizes differed by over a quarter at 3 of 36 sites of Pd and 12 of 55 of Pt.", "At Pd1, Pd2 and Pd3, a coarser mesh of k-points may change the gradient by up to a quarter, or by 0.04 × 10²¹ V/m² where it is small.", "The remaining notes are on the crystal's structure and ground state.", "Another structure of this formula, one from Alexandria in space group Pnma, lies 8 meV per atom below the crystal."]}, "run_times": {"this_property": ["Our DFT code, r²SCAN single point with electric field gradients, 2 runs (6 atoms): 14 s (1,944 k-points) and 32 s (4,320 k-points) on 16 vCPUs (AMD EPYC)."]}}